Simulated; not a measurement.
{"step": "tmeda* → CH3N(CH3)CH2CHN(CH3)CH3* + H*", "abbreviations": {"tmeda": "tetramethylethylenediamine, C6H16N2"}, "face": "Ni(111)", "about": "Part of a network of reactions for the thermal atomic layer deposition of Ni on itself. The slab was cut from the crystal at rev-vdW-DF2's lattice (a = 3.497 Å), and is 6.1 Å thick, with its lowest 50% of atoms held. It's a magnet in rev-vdW-DF2, with up to 0.7 μB on an atom, and the learned potentials that proposed its structures take no spin. In rev-vdW-DF2's tests of this slab with Cl, CO and an adatom, a finer k-mesh than the energies' moved an energy of adsorption by up to 0.01 eV (0.8%), a wider cell (where the site was the same) by 0.007 eV (0.4%), and more held layers by 0.01 eV (0.6%), where the percentages are of those energies' mean size. r²SCAN+rVV10 makes the clean slab a stronger magnet than rev-vdW-DF2 does (0.81 μB an atom against 0.65), and can stand apart on it: counted from CH₄ and H₂, it puts a C atom 0.48 eV higher, against at most 0.13 on the pure metals without spin.", "method": "Plane-wave PAW DFT in our DFT code. rev-vdW-DF2 made the structures and vibrations, from starts that learned potentials proposed, and r²SCAN+rVV10, optB88-vdW and RPBE are single points on those structures. optB88-vdW is close kin to rev-vdW-DF2, so their agreement shows little, and RPBE has no dispersion, so it binds large fragments too weakly. A star marks what is adsorbed. Each fragment is alone in its cell on a clean face, where a film that grows is crowded and rough. Energies are electronic, with no zero-point energy unless they say so. The slab is Ni64, with its lowest 32 atoms held, in a cell of 0.85 nm² by 22.5 Å, with a dipole correction. Its k-mesh is 2×2 shifted for structures and 3×3 shifted for energies, which are extrapolated from a Gaussian smearing of 0.2 eV. Each energy had a search for lower electronic states. rev-vdW-DF2's also tested for a magnet, and the other methods have spin only where it found one. Wavenumbers are with the slab held still, so by the reduced mass the stretch of a bond to one of its atoms is too low, by up to about half where that atom is much the lighter. Reactants and products are each at their lowest found, and apart, from runs that aren't among those timed here. Free molecules and solids were relaxed in rev-vdW-DF2 too, in cells and meshes of their own, and each method has one cutoff for them and the slab. Atoms count as bonded within 1.22 times the sum of their covalent radii plus 0.1 Å, and hollows of different stacking aren't told apart.", "search": "The learned potential PET-MAD began 18 scans and 40 guesses with the bonds half made, and refined the lowest, which it also tried at 24 other places. Another learned potential climbed from 32 copies of the lowest tops. DFT tried 3 of the lowest paths, and a lower one may exist. Moves between sites and conformers are taken to be faster than the step. One calculator jumped between all these structures, which is the likely cause of any warning on its trajectory's energy.", "known_errors": ["Against 15 barriers of small molecules on Ru, Rh, Ir and NiAl, derived from measurements (three are those of functionals that match molecular beams, one of them RPBE), the mean absolute error was 0.41 eV (46% of the mean size) in rev-vdW-DF2, 0.50 (55%) in r²SCAN+rVV10, 0.35 (39%) in optB88-vdW and 0.16 (18%) in RPBE. On average rev-vdW-DF2 put the 7 from the gas 0.56 eV (77%) too low, the 5 splittings on the surface 0.29 eV (31%) too low and the 3 recombinations 0.28 eV (22%) too high. In rev-vdW-DF2, 29 differences between them of over 0.2 eV (0.87 on average) were 58% off, and 86% had the right sign. So rev-vdW-DF2 missed our pass mark (0.2 eV and 25%, with differences under 50% off and 85% right in sign). RPBE met it. Trends between faces are barely tested. No measured case had a halogen, a precursor or a large ligand, or was on Mo or a silicide.", "A random 162 steps were searched again on PET-MAD alone, about three times as hard and from another seed. In rev-vdW-DF2 its top was over 0.1 eV lower (about 14% of a typical barrier) in 24, and that much higher in 11. Only 10 of the lower ones were converged saddles that lead to the products, and those were at most 0.5 eV lower.", "As a test of the program alone, VASP made r²SCAN+rVV10 single points on the same structures for 1099 steps of smaller fragments without spin. Its barriers differed from our DFT code's by a mean 0.004 eV (0.6% of their mean size), and by at most 0.03."], "outcome": "The top is a saddle that was converged on DFT's forces, with a negative curvature along its mode. DFT relaxations from its two sides gave the structures before and after it. Those could stop at 0.05 eV/Å, so either may be a shelf and no true minimum.", "top_above_the_reactants_eV": {"rev-vdW-DF2": 0.57, "r²SCAN+rVV10": 0.75, "optB88-vdW": 0.66, "RPBE": 0.51, "range": "0.24 eV, 39% of their mean size (0.18 eV without RPBE)"}, "top_above_the_free_molecule_eV": {"rev-vdW-DF2": -1.01, "r²SCAN+rVV10": -1.17, "optB88-vdW": -1.08, "RPBE": 0.98, "range": "2.15 eV, 203% of their mean size (0.16 eV without RPBE)", "signs": "differ, but only by RPBE's"}, "reaction_energy_eV": {"rev-vdW-DF2": -0.25, "r²SCAN+rVV10": -0.23, "optB88-vdW": -0.15, "RPBE": 0.01, "range": "0.26 eV, 162% of their mean size (0.10 eV without RPBE)", "signs": "too near zero to tell"}, "rates": {"about": "By transition-state theory, at kT/h over the highest in free energy of the top and the two sides, with no tunnelling, diffusion or count of equivalent paths. Where two fragments meet, a constant is per site, and is to be multiplied by both coverages. The adsorbate's atoms vibrate harmonically on a rigid slab, with imaginary modes and those under 50 cm⁻¹ raised to that, which understates the entropy of what is loosely bound.", "°C": [200, 300, 400], "forward": {"rev-vdW-DF2_zero_point_change_to_the_top_eV": -0.21, "rev-vdW-DF2_prefactor_over_the_top_at_300_°C_per_s": "6.2e+13", "log10_rate_constant_per_s": {"rev-vdW-DF2": [9.8, 10.6, 11.2], "r²SCAN+rVV10": [7.9, 9.0, 9.8], "optB88-vdW": [8.9, 9.8, 10.5], "RPBE": [10.4, 11.1, 11.6], "range": [2.5, 2.1, 1.8], "range_without_RPBE": [1.9, 1.6, 1.4]}}, "backward": {"rev-vdW-DF2_zero_point_change_to_the_top_eV": -0.07, "rev-vdW-DF2_prefactor_over_the_top_at_300_°C_per_s": "1.5e+14", "log10_rate_constant_per_s": {"rev-vdW-DF2": [6.1, 7.6, 8.7], "r²SCAN+rVV10": [4.3, 6.2, 7.4], "optB88-vdW": [6.2, 7.7, 8.7], "RPBE": [9.5, 10.4, 11.1], "range": [5.2, 4.2, 3.7], "range_without_RPBE": [1.9, 1.5, 1.3]}}, "from_the_gas": {"about": "Of an ideal gas that is trapped at every collision, and then either leaves or takes this step, on 15 sites a nm².", "collisions_per_site_and_s_at_10_Pa": [7500.0, 6800.0, 6300.0], "log10_chance_per_collision": {"rev-vdW-DF2": [0.0, 0.0, 0.0], "r²SCAN+rVV10": [0.0, 0.0, 0.0], "optB88-vdW": [0.0, 0.0, 0.0], "RPBE": [-14.6, -12.9, -11.6], "range": [14.6, 12.9, 11.6], "range_without_RPBE": [0.0, 0.0, 0.0]}}}, "in_rev-vdW-DF2": {"apart": {"tmeda*": "N to 1 Ni (×2)", "CH3N(CH3)CH2CHN(CH3)CH3*": "N to 1 Ni (×2); C to 1 Ni", "H*": "H to 3 Ni"}, "along_the_path": {"before": {"eV_against_the_top_on_the_structures_mesh": -0.42, "parting_C13–H15_Å": 1.15, "bonded": "N to 1 Ni"}, "top": {"eV_against_the_top_on_the_structures_mesh": 0.0, "parting_C13–H15_Å": 1.61, "bonded": "N to 1 Ni; H to 1 Ni"}, "after": {"eV_against_the_top_on_the_structures_mesh": -0.42, "parting_C13–H15_Å": 2.43, "bonded": "N to 1 Ni; C to 1 Ni; H to 3 Ni"}}, "at_the_top": {"bonds_to_the_slab_Å": {"N5–Ni(s)": [2.14], "H15–Ni(s)": [1.59]}, "own_bonds_Å": {"C1–N5": 1.48, "N5–C6": 1.48, "N5–C10": 1.48, "C10–C13": 1.51, "C13–N16": 1.39, "N16–C17": 1.45, "N16–C21": 1.45}, "bader_charge_e": 0.08, "bader_charges_e": {"C1": 0.28, "N5": -0.91, "C6": 0.28, "C10": 0.31, "C13": 0.32, "N16": -1.02, "C17": 0.33, "C21": 0.32}, "work_function_eV": {"clean": 5.33, "with_it": 3.38}, "d_band_centre_of_the_bonded_atoms_when_clean_eV": -1.46, "moment_of_the_cell_μB": {"clean": 41.45, "with_it": 40.68}, "largest_move_of_a_slab_atom_Å": 0.22, "wavenumbers_cm-1": "812i 42 67 80 104 120 142 158 193 208 213 236 262 306 319 328 355 426 456 479 504 536 629 804 827 880 950 985 1004 1030 1035 1063 1074 1098 1114 1138 1144 1196 1218 1260 1306 1324 1365 1373 1383 1396 1401 1405 1410 1416 1419 1423 1431 1434 1440 1442 1528 2650 2731 2828 2856 2868 2917 2956 2965 2972 2986 2994 2999 3013 3028 3037", "structure_Å": "C1 0.00 0.00 2.85; H2 0.91 0.48 2.46; H3 0.01 0.02 3.96; H4 -0.87 0.56 2.47; N5 -0.05 -1.40 2.36; C6 1.13 -2.10 2.92; H7 2.04 -1.57 2.59; H8 1.20 -3.13 2.55; H9 1.09 -2.10 4.03; C10 -1.30 -1.99 2.89; H11 -1.27 -1.95 4.01; H12 -2.13 -1.34 2.55; C13 -1.53 -3.43 2.48; H14 -0.60 -4.00 2.33; H15 -2.43 -3.17 1.18; N16 -2.42 -4.14 3.28; C17 -2.39 -5.58 3.15; H18 -2.87 -5.90 2.18; H19 -1.35 -5.94 3.14; H20 -2.94 -6.04 3.98; C21 -3.75 -3.60 3.43; H22 -3.72 -2.54 3.71; H23 -4.32 -3.68 2.47; H24 -4.29 -4.16 4.21; Ni(s) -0.05 -1.45 0.22; Ni(s) -1.31 -3.63 0.13"}}, "notes": ["In RPBE the reactant lies above the free molecule at this structure, so that method's rates here mean little.", "No barrier was sought between the gas and its adsorbed state."], "run_times": ["a search for a fragment's poses with the learned potential PET-MAD (88 atoms): 640 s on 16 vCPUs (AMD EPYC).", "a search for a step's saddles with the learned potential PET-MAD (88 atoms): 872 s on 16 vCPUs (AMD EPYC).", "rev-vdW-DF2 search for a saddle and its ends in our DFT code, with the learned potential PET-MAD choosing the steps, 2 runs (88 atoms): 575 to 1,887 s each on 16 vCPUs (AMD EPYC, Intel Xeon).", "rev-vdW-DF2 relaxation of a slab in our DFT code (64 atoms): 78 s on 16 vCPUs (AMD EPYC).", "rev-vdW-DF2 single point on a slab in our DFT code, with a search for lower electronic states, 3 runs (64 to 88 atoms): 140 to 168 s each on 16 vCPUs (AMD EPYC, Intel Xeon).", "r²SCAN+rVV10 single point on a slab in our DFT code, with a search for lower electronic states, 2 runs (64 to 88 atoms): 550 to 726 s each on 16 vCPUs (AMD EPYC, Intel Xeon).", "optB88-vdW single point on a slab in our DFT code, with a search for lower electronic states, 2 runs (64 to 88 atoms): 158 to 192 s each on 16 vCPUs (AMD EPYC).", "RPBE single point on a slab in our DFT code, with a search for lower electronic states, 2 runs (64 to 88 atoms): 128 to 316 s each on 16 vCPUs (AMD EPYC, Intel Xeon).", "searches for saddles and their ends with a learned potential, and not DFT (88 atoms): 23 s on one shared H100.", "rev-vdW-DF2 force constants of an adsorbate by finite differences in our DFT code, 4 runs (88 atoms): 939 to 1,932 s each on 16 vCPUs (AMD EPYC, Intel Xeon)."]}